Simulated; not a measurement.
{"formula": "MgNbIrZn", "space_group": "F-43m", "property": "orbital make-up of the electronic states", "method": {"name": "r²SCAN, with Löwdin's projections of the states", "program": "our DFT code", "known_error": "In our tests on 61 crystals, our DFT code and VASP agreed within 0.05 eV on a centre and 1 point on a share nine times in ten, but another choice of orbitals often changes a share by 10 to 60% of itself, and typically moves a centre by 0.1 eV, or by 0.3 for an early metal's d and 0.7 for a metal's p."}, "notes": ["Our DFT code projects the states on free atoms' orbitals, made orthogonal by Löwdin's method, and our own script averages over energy, so counts and shares are approximate.", "A shell's centre is the mean energy of the middle 80% of its filled states, over all its element's atoms, and its marks are the means around their 10% and 90% points. Its count includes its share of the bonds, so a formally empty shell has one too.", "In our tests against measurement (in arXiv:1505.05245 and arXiv:2007.11150), r²SCAN put the d states of Zn and Cd 1.6 to 3.2 eV too high.", "Energies are from the valence-band top, and states are counted down to −12 eV, or −17 for Nb 4d and Zn 3d. A shell may have gaps between its marks, so its centre is a mean and needn't be a level. Weight in a distant band can pull a mark far out, and the centre too.", "The shares of the highest filled and the lowest empty state are means over any states that are degenerate with them. Those within 0.3 eV can differ, since a flatter band nearby can outweigh that state.", "The rest of the states lies in shells that aren't named, such as most elements' outer s, or in no orbital, as between the atoms. Most metals' empty p shells aren't projected on, so their neighbours' counts and shares take in part of that weight.", "These states are calculated without spin–orbit coupling, which would split Ir 5d.", "The remaining notes are on the crystal's structure and ground state.", "In an intermetallic compound, boride, carbide or silicide of a transition metal, the gap in r²SCAN can be too wide as well as too narrow."], "structure": {"cell": {"a": 6.256}, "sites": [["Mg", "4a", 0, 0, 0], ["Nb", "4c", 0.25, 0.25, 0.25], ["Ir", "4b", 0.5, 0.5, 0.5], ["Zn", "4d", 0.75, 0.75, 0.75]], "relaxed_in": "r²SCAN", "starting_structure": "a calculated one from the Open Quantum Materials Database"}, "values": {"filled_shells": {"Nb 4d": {"electrons_per_atom": 4.9, "centre_eV": -2.21, "lower_mark_eV": -5.0, "upper_mark_eV": -0.5}, "Ir 5d": {"electrons_per_atom": 8.1, "centre_eV": -2.92, "lower_mark_eV": -4.7, "upper_mark_eV": -1.5}, "Zn 3d": {"electrons_per_atom": 10.0, "centre_eV": -6.99, "lower_mark_eV": -7.1, "upper_mark_eV": -6.6}}, "shares_within_0.3_eV_of_the_valence_band_top_percent": {"Nb 4d": 43, "Ir 5d": 29, "the rest": 27}, "shares_within_0.3_eV_of_the_conduction_band_bottom_percent": {"Nb 4d": 70, "Ir 5d": 11, "Zn 3d": 1, "the rest": 18}, "shares_of_the_highest_filled_state_percent": {"Nb 4d": 53, "Ir 5d": 34, "Zn 3d": 1, "the rest": 13}, "shares_of_the_lowest_empty_state_percent": {"Nb 4d": 97, "Zn 3d": 2, "the rest": 1}}, "ground_state": {"method": "r²SCAN", "program": "our DFT code", "energy_above_hull_meV_per_atom": 67, "magnetic_order": "none"}, "run_times": {"this_property": ["Our DFT code, r²SCAN single point with density of states (4 atoms, 7×7×7 k-mesh, 15×15×15 k-mesh for the density of states): 10 s on 4 vCPUs (AMD EPYC)."]}}